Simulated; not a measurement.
{"formula": "VO", "space_group": "Pmmn", "property": "orbital make-up of the electronic states", "method": {"name": "r²SCAN+U (U = 1 eV on V), with Löwdin's projections of the states", "program": "our DFT code", "known_error": "In our tests on eleven compounds of Cr to Ni, VASP's U, which acts on other orbitals than our DFT code's, gave the d states 1 to 9 points more of the valence edge, in one made the lowest empty state another band's, and moved the d states' centre up by up to 0.4 eV and the anion's p down by up to 0.6 in the five where those were compared, while another choice of orbitals often changes a share by 10 to 60% of itself."}, "notes": ["Our DFT code projects the states on free atoms' orbitals, made orthogonal by Löwdin's method, and our own script averages over energy, so counts and shares are approximate.", "A shell's centre is the mean energy of the middle 80% of its filled states, over all its element's atoms, and its marks are the means around their 10% and 90% points. Its count includes its share of the bonds, so a formally empty shell has one too.", "What a shell has below the lowest energy that is counted, as in the 2s bands of N, O and F, is left out, so its count can be short.", "Energies are from the valence-band top, and states are counted down to −12 eV. A shell may have gaps between its marks, so its centre is a mean and needn't be a level. Weight in a distant band can pull a mark far out, and the centre too.", "The U lowers the filled states of the shell that it acts on and raises the empty ones, so these figures depend on its size.", "The shares of the highest filled and the lowest empty state are means over any states that are degenerate with them. Those within 0.3 eV can differ, since a flatter band nearby can outweigh that state.", "The rest of the states lies in shells that aren't named, such as most elements' outer s, or in no orbital, as between the atoms. Most metals' empty p shells aren't projected on, so their neighbours' counts and shares take in part of that weight.", "The remaining notes are on the crystal's structure and ground state.", "In our tests on oxides, the gap in r²SCAN with a U missed measured ones by 0.5 eV on average, and was about as often too wide as too narrow.", "r²SCAN+U can choose the wrong magnetic order, or give one to a crystal that really has none."], "caution": "The crystal's structure or ground state is in some doubt; see the notes after the results.", "structure": {"origin_choice": 2, "cell": {"a": 3.149, "b": 4.299, "c": 2.958}, "sites": [["V", "2a", 0.25, 0.25, 0.2146], ["O", "2b", 0.25, 0.75, 0.2818]], "relaxed_in": "r²SCAN+U (U = 1 eV on V)", "starting_structure": "a calculated one from the Materials Project"}, "values": {"filled_shells": {"V 3d": {"electrons_per_atom": 3.6, "centre_eV": -1.62, "lower_mark_eV": -6.2, "upper_mark_eV": -0.2}, "O 2p": {"electrons_per_atom": 5.1, "centre_eV": -5.77, "lower_mark_eV": -7.2, "upper_mark_eV": -3.8}}, "shares_within_0.3_eV_of_the_valence_band_top_percent": {"V 3d": 89, "O 2p": 10, "the rest": 1}, "shares_within_0.3_eV_of_the_conduction_band_bottom_percent": {"V 3d": 87, "O 2p": 2, "the rest": 11}, "shares_of_the_highest_filled_state_percent": {"V 3d": 84, "O 2p": 15, "the rest": 1}, "shares_of_the_lowest_empty_state_percent": {"V 3d": 73, "O 2p": 1, "the rest": 26}}, "ground_state": {"method": "r²SCAN+U", "program": "our DFT code", "energy_above_hull_meV_per_atom": 0, "magnetic_order": "antiferromagnetic"}, "notes_on_the_results": {"notes": ["The remaining notes are on the crystal's structure and ground state.", "The crystal's relaxation began in space group P4/nmm with 4 atoms in the primitive cell, and didn't keep that symmetry.", "The lowest calculated mixture of competing phases rests on the fitted energy of V, with which that metal's compounds are usually off by 0.1 eV for each of its atoms, and seldom by over 0.3. Alloys and other metal-rich compounds of V are left out in r²SCAN+U, and one of them might lower the mixture."]}, "run_times": {"this_property": ["Our DFT code, r²SCAN+U single point with density of states (8 atoms, 240 k-points, 2,340-point k-mesh for the density of states, spin-polarised): 23 s on 16 vCPUs (AMD EPYC)."]}}